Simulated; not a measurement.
{"material": "amorphous Al₀.₉Pr₀.₁O₁.₅ on GaN", "family": "amorphous insulators on GaN and silicon carbide", "design": {"channel": "GaN", "host": "Al", "guest": "Pr", "share": 0.1, "nitrogen": 0}, "what": "one periodic stack of amorphous Al₀.₉Pr₀.₁O₁.₅ and GaN(0001), with two interfaces", "formula": "Al45Ga120Pr5H18N120O84", "method": "Quenched from the melt with the learned potential PET-MAD, and partly relaxed in r²SCAN (our DFT code) with the channel's inner planes held. The barriers use this stack's line-up, HSE06 edges for the channel, and dielectric-dependent PBE0 edges for the vibrating glass. The channel is two mirrored halves, whose backs are capped with hydrogen and face each other across a gap.", "check_against_measurements": {"summary": "Barriers for holes were compared with 18 photoemission values from three groups, mostly of simple oxides on GaN. A change of insulator within one group's values was 0.63 eV off, against 1.03 eV for predicting no change, but among the metal oxides alone it was hardly better than predicting no change. Barriers for electrons failed the same check (1.6 eV off, no better than no change), and oxynitrides, the interface's own dipole and the other properties are unchecked.", "properties": {"barrier for holes": {"bar": "missed, with an error in a change of 0.63 eV, where 0.5 was allowed and predicting no change gives 1.03", "least_change_taken_as_resolved": "0.65 eV"}}, "failed": {"barrier for electrons": "an error in a change of 1.63 eV, against a bar of 0.50 and 1.60 for predicting no change"}}, "known_limit": "Against 12 measured cases on GaN and SiC, ten of this method's conduction edges were within about 0.8 eV, as often high as low. MgO's was about 3 eV too low, and that of an oxide of Al and Ti 1.5 eV too high. So a change in the barrier for electrons between insulators was no better than predicting none. Where our DFT code holds a lanthanide's 4f shell in the core, it uses pslibrary's PAW files with an added f projector. That projector was set by agreement with VASP, so a repeat in VASP isn't wholly independent.", "caveats": ["The learned potential treated Pr as La. DFT has Pr with its 4f shell in the core, so the edges leave out any 4f levels.", "By our own rule, a cell is partly crystallised if its cations' strongest Bragg peak is over half a perfect crystal's. Glassy ones have 0.15 to 0.4 of it, and some lie between.", "The hybrid's gaps of these glasses can miss those of real films by about 2 eV either way. Silica's is 9.9 eV against a measured 8.9 (Afanas'ev and Stesmans, 2000), and MgO's barriers on GaN are 2.3 eV for holes and 0.1 for electrons, against a measured 1.2 and 2.8 (Supardan and colleagues, 2019)."], "against_photoemission": "This very pair wasn't compared. In the check's Al₂O₃ on GaN, the insulator's conduction edge over the channel's valence edge is 0.13 eV above the median of 3 series of measurements (whose values span 0.8 eV), and the barrier for holes is within 0.1 eV of the median of 2 series of measurements (whose values span 0.8 eV). This design may miss by another amount.", "quench_ps": 13.8, "partly_crystallised": false, "strongest_bragg_peak_of_the_cations": 0.158, "barriers_ev": {"electrons": 3.122, "holes": 0.712}, "r2scan_gap_at_one_k_point_ev": 1.378, "largest_force_left_ev_angstrom": 0.138, "structure_from_learned_potential": {"lattice_angstrom": [[9.567, 5.524, 0.0], [-9.567, 5.524, 0.0], [0.0, 0.0, 46.653]], "sites_fractional": [["Ga", 0.0062, 0.5023, 0.6018], ["Ga", 0.1713, 0.832, 0.6037], ["Ga", 0.0034, 0.0066, 0.6016], ["Ga", 0.173, 0.3423, 0.6022], ["Ga", 0.3403, 0.6699, 0.6023], ["Ga", 0.3321, 0.1664, 0.5992], ["Ga", 0.5047, 0.5073, 0.5971], ["Ga", 0.6754, 0.8355, 0.5994], ["Ga", 0.5056, 0.0033, 0.6018], ["Ga", 0.667, 0.3306, 0.5985], ["Ga", 0.8386, 0.6588, 0.6013], ["Ga", 0.8335, 0.1692, 0.6009], ["N", 0.1739, 0.6702, 0.5878], ["N", 0.3355, 0.0001, 0.5884], ["N", 0.1676, 0.1705, 0.5873], ["N", 0.3371, 0.5055, 0.5868], ["N", 0.5077, 0.8369, 0.588], ["N", 0.5004, 0.3353, 0.5867], ["N", 0.6766, 0.6696, 0.5864], ["N", 0.8387, 0.0049, 0.5871], ["N", 0.6678, 0.1658, 0.5864], ["N", 0.8356, 0.4955, 0.5866], ["N", 0.0039, 0.8352, 0.5906], ["N", 0.0028, 0.3336, 0.5883], ["Ga", 0.1678, 0.6673, 0.5462], ["Ga", 0.3334, 0.9992, 0.5461], ["Ga", 0.1663, 0.1675, 0.5456], ["Ga", 0.3327, 0.5008, 0.5452], ["Ga", 0.5005, 0.8336, 0.5459], ["Ga", 0.4999, 0.3331, 0.5448], ["Ga", 0.6687, 0.6676, 0.5448], ["Ga", 0.8343, 0.0011, 0.5454], ["Ga", 0.6666, 0.1657, 0.545], ["Ga", 0.8341, 0.4996, 0.5452], ["Ga", 0.0011, 0.8339, 0.5467], ["Ga", 0.0004, 0.3335, 0.5461], ["N", 0.0, 0.5, 0.532], ["N", 0.1667, 0.8333, 0.532], ["N", 0.0, 0.0, 0.532], ["N", 0.1667, 0.3333, 0.532], ["N", 0.3333, 0.6667, 0.532], ["N", 0.3333, 0.1667, 0.532], ["N", 0.5, 0.5, 0.532], ["N", 0.6667, 0.8333, 0.532], ["N", 0.5, 0.0, 0.532], ["N", 0.6667, 0.3333, 0.532], ["N", 0.8333, 0.6667, 0.532], ["N", 0.8333, 0.1667, 0.532], ["Ga", 0.0, 0.5, 0.4901], ["Ga", 0.1667, 0.8333, 0.4901], ["Ga", 0.0, 0.0, 0.4901], ["Ga", 0.1667, 0.3333, 0.4901], ["Ga", 0.3333, 0.6667, 0.4901], ["Ga", 0.3333, 0.1667, 0.4901], ["Ga", 0.5, 0.5, 0.4901], ["Ga", 0.6667, 0.8333, 0.4901], ["Ga", 0.5, 0.0, 0.4901], ["Ga", 0.6667, 0.3333, 0.4901], ["Ga", 0.8333, 0.6667, 0.4901], ["Ga", 0.8333, 0.1667, 0.4901], ["N", 0.1667, 0.6667, 0.4763], ["N", 0.3333, 1.0, 0.4763], ["N", 0.1667, 0.1667, 0.4763], ["N", 0.3333, 0.5, 0.4763], ["N", 0.5, 0.8333, 0.4763], ["N", 0.5, 0.3333, 0.4763], ["N", 0.6667, 0.6667, 0.4763], ["N", 0.8333, 1.0, 0.4763], ["N", 0.6667, 0.1667, 0.4763], ["N", 0.8333, 0.5, 0.4763], ["N", 0.0, 0.8333, 0.4763], ["N", 1.0, 0.3333, 0.4763], ["Ga", 0.1667, 0.6667, 0.4344], ["Ga", 0.3333, 1.0, 0.4344], ["Ga", 0.1667, 0.1667, 0.4344], ["Ga", 0.3333, 0.5, 0.4344], ["Ga", 0.5, 0.8333, 0.4344], ["Ga", 0.5, 0.3333, 0.4344], ["Ga", 0.6667, 0.6667, 0.4344], ["Ga", 0.8333, 1.0, 0.4344], ["Ga", 0.6667, 0.1667, 0.4344], ["Ga", 0.8333, 0.5, 0.4344], ["Ga", 0.0, 0.8333, 0.4344], ["Ga", 1.0, 0.3333, 0.4344], ["N", 0.0, 0.5, 0.4207], ["N", 0.1667, 0.8333, 0.4207], ["N", 0.0, 0.0, 0.4207], ["N", 0.1667, 0.3333, 0.4207], ["N", 0.3333, 0.6667, 0.4207], ["N", 0.3333, 0.1667, 0.4207], ["N", 0.5, 0.5, 0.4207], ["N", 0.6667, 0.8333, 0.4207], ["N", 0.5, 0.0, 0.4207], ["N", 0.6667, 0.3333, 0.4207], ["N", 0.8333, 0.6667, 0.4207], ["N", 0.8333, 0.1667, 0.4207], ["Ga", 0.0, 0.5, 0.3787], ["Ga", 0.1667, 0.8333, 0.3787], ["Ga", 0.0, 0.0, 0.3787], ["Ga", 0.1667, 0.3333, 0.3787], ["Ga", 0.3333, 0.6667, 0.3787], ["Ga", 0.3333, 0.1667, 0.3787], ["Ga", 0.5, 0.5, 0.3787], ["Ga", 0.6667, 0.8333, 0.3787], ["Ga", 0.5, 0.0, 0.3787], ["Ga", 0.6667, 0.3333, 0.3787], ["Ga", 0.8333, 0.6667, 0.3787], ["Ga", 0.8333, 0.1667, 0.3787], ["N", 0.1667, 0.6667, 0.365], ["N", 0.3333, 1.0, 0.365], ["N", 0.1667, 0.1667, 0.365], ["N", 0.3333, 0.5, 0.365], ["N", 0.5, 0.8333, 0.365], ["N", 0.5, 0.3333, 0.365], ["N", 0.6667, 0.6667, 0.365], ["N", 0.8333, 1.0, 0.365], ["N", 0.6667, 0.1667, 0.365], ["N", 0.8333, 0.5, 0.365], ["N", 0.0, 0.8333, 0.365], ["N", 1.0, 0.3333, 0.365], ["H", 0.3333, 1.0, 0.3431], ["H", 0.1667, 0.1667, 0.3431], ["H", 0.3333, 0.5, 0.3431], ["H", 0.5, 0.8333, 0.3431], ["H", 0.6667, 0.6667, 0.3431], ["H", 0.6667, 0.1667, 0.3431], ["H", 0.8333, 0.5, 0.3431], ["H", 0.0, 0.8333, 0.3431], ["H", 1.0, 0.3333, 0.3431], ["Ga", 0.0049, 0.499, 0.9994], ["Ga", 0.1591, 0.8324, 0.0032], ["Ga", 0.9983, 0.9999, 0.0004], ["Ga", 0.1684, 0.3339, 0.9996], ["Ga", 0.331, 0.6657, 0.0021], ["Ga", 0.3391, 0.1739, 0.9979], ["Ga", 0.5028, 0.5054, 0.0018], ["Ga", 0.6664, 0.8345, 0.002], ["Ga", 0.4926, 0.9916, 0.9978], ["Ga", 0.6704, 0.3354, 0.9996], ["Ga", 0.8311, 0.666, 0.0029], ["Ga", 0.8326, 0.1657, 0.9991], ["N", 0.1635, 0.6662, 0.0151], ["N", 0.3321, 0.0033, 0.0124], ["N", 0.1691, 0.1668, 0.0121], ["N", 0.3334, 0.4999, 0.0146], ["N", 0.4985, 0.8326, 0.0141], ["N", 0.505, 0.3375, 0.0135], ["N", 0.6659, 0.6685, 0.0156], ["N", 0.8336, 0.0012, 0.0145], ["N", 0.6611, 0.1625, 0.0118], ["N", 0.8375, 0.4991, 0.0133], ["N", 0.9959, 0.8352, 0.0156], ["N", 0.0007, 0.3315, 0.0134], ["Ga", 0.1657, 0.6659, 0.0564], ["Ga", 0.3342, 0.0015, 0.0551], ["Ga", 0.1674, 0.1667, 0.055], ["Ga", 0.3332, 0.4998, 0.0561], ["Ga", 0.4999, 0.8337, 0.0559], ["Ga", 0.5008, 0.3336, 0.0555], ["Ga", 0.6663, 0.667, 0.0567], ["Ga", 0.8338, 0.0005, 0.0559], ["Ga", 0.6658, 0.1655, 0.0547], ["Ga", 0.8342, 0.4994, 0.0557], ["Ga", 0.9995, 0.8341, 0.0567], ["Ga", 0.0002, 0.3329, 0.0554], ["N", 0.0, 0.5, 0.0694], ["N", 0.1667, 0.8333, 0.0694], ["N", 0.0, 0.0, 0.0694], ["N", 0.1667, 0.3333, 0.0694], ["N", 0.3333, 0.6667, 0.0694], ["N", 0.3333, 0.1667, 0.0694], ["N", 0.5, 0.5, 0.0694], ["N", 0.6667, 0.8333, 0.0694], ["N", 0.5, 0.0, 0.0694], ["N", 0.6667, 0.3333, 0.0694], ["N", 0.8333, 0.6667, 0.0694], ["N", 0.8333, 0.1667, 0.0694], ["Ga", 0.0, 0.5, 0.1113], ["Ga", 0.1667, 0.8333, 0.1113], ["Ga", 0.0, 0.0, 0.1113], ["Ga", 0.1667, 0.3333, 0.1113], ["Ga", 0.3333, 0.6667, 0.1113], ["Ga", 0.3333, 0.1667, 0.1113], ["Ga", 0.5, 0.5, 0.1113], ["Ga", 0.6667, 0.8333, 0.1113], ["Ga", 0.5, 0.0, 0.1113], ["Ga", 0.6667, 0.3333, 0.1113], ["Ga", 0.8333, 0.6667, 0.1113], ["Ga", 0.8333, 0.1667, 0.1113], ["N", 0.1667, 0.6667, 0.1251], ["N", 0.3333, 1.0, 0.1251], ["N", 0.1667, 0.1667, 0.1251], ["N", 0.3333, 0.5, 0.1251], ["N", 0.5, 0.8333, 0.1251], ["N", 0.5, 0.3333, 0.1251], ["N", 0.6667, 0.6667, 0.1251], ["N", 0.8333, 1.0, 0.1251], ["N", 0.6667, 0.1667, 0.1251], ["N", 0.8333, 0.5, 0.1251], ["N", 0.0, 0.8333, 0.1251], ["N", 1.0, 0.3333, 0.1251], ["Ga", 0.1667, 0.6667, 0.167], ["Ga", 0.3333, 1.0, 0.167], ["Ga", 0.1667, 0.1667, 0.167], ["Ga", 0.3333, 0.5, 0.167], ["Ga", 0.5, 0.8333, 0.167], ["Ga", 0.5, 0.3333, 0.167], ["Ga", 0.6667, 0.6667, 0.167], ["Ga", 0.8333, 1.0, 0.167], ["Ga", 0.6667, 0.1667, 0.167], ["Ga", 0.8333, 0.5, 0.167], ["Ga", 0.0, 0.8333, 0.167], ["Ga", 1.0, 0.3333, 0.167], ["N", 0.0, 0.5, 0.1807], ["N", 0.1667, 0.8333, 0.1807], ["N", 0.0, 0.0, 0.1807], ["N", 0.1667, 0.3333, 0.1807], ["N", 0.3333, 0.6667, 0.1807], ["N", 0.3333, 0.1667, 0.1807], ["N", 0.5, 0.5, 0.1807], ["N", 0.6667, 0.8333, 0.1807], ["N", 0.5, 0.0, 0.1807], ["N", 0.6667, 0.3333, 0.1807], ["N", 0.8333, 0.6667, 0.1807], ["N", 0.8333, 0.1667, 0.1807], ["Ga", 0.0, 0.5, 0.2227], ["Ga", 0.1667, 0.8333, 0.2227], ["Ga", 0.0, 0.0, 0.2227], ["Ga", 0.1667, 0.3333, 0.2227], ["Ga", 0.3333, 0.6667, 0.2227], ["Ga", 0.3333, 0.1667, 0.2227], ["Ga", 0.5, 0.5, 0.2227], ["Ga", 0.6667, 0.8333, 0.2227], ["Ga", 0.5, 0.0, 0.2227], ["Ga", 0.6667, 0.3333, 0.2227], ["Ga", 0.8333, 0.6667, 0.2227], ["Ga", 0.8333, 0.1667, 0.2227], ["N", 0.1667, 0.6667, 0.2364], ["N", 0.3333, 1.0, 0.2364], ["N", 0.1667, 0.1667, 0.2364], ["N", 0.3333, 0.5, 0.2364], ["N", 0.5, 0.8333, 0.2364], ["N", 0.5, 0.3333, 0.2364], ["N", 0.6667, 0.6667, 0.2364], ["N", 0.8333, 1.0, 0.2364], ["N", 0.6667, 0.1667, 0.2364], ["N", 0.8333, 0.5, 0.2364], ["N", 0.0, 0.8333, 0.2364], ["N", 1.0, 0.3333, 0.2364], ["H", 0.3333, 1.0, 0.2583], ["H", 0.1667, 0.1667, 0.2583], ["H", 0.3333, 0.5, 0.2583], ["H", 0.5, 0.8333, 0.2583], ["H", 0.6667, 0.6667, 0.2583], ["H", 0.6667, 0.1667, 0.2583], ["H", 0.8333, 0.5, 0.2583], ["H", 0.0, 0.8333, 0.2583], ["H", 1.0, 0.3333, 0.2583], ["O", 0.3864, 0.6633, 0.8615], ["O", 0.8293, 0.141, 0.9607], ["O", 0.6123, 0.6286, 0.7612], ["O", 0.2059, 0.366, 0.9606], ["O", 0.285, 0.7827, 0.6892], ["O", 0.1358, 0.9333, 0.6956], ["O", 0.1979, 0.381, 0.8295], ["Al", 0.6607, 0.1736, 0.6605], ["Al", 0.5335, 0.2662, 0.9373], ["O", 0.0666, 0.114, 0.7939], ["Al", 0.1833, 0.5075, 0.942], ["O", 0.212, 0.8641, 0.8595], ["Al", 0.8549, 0.4181, 0.9383], ["O", 0.0768, 0.6447, 0.8109], ["O", 0.8222, 0.8656, 0.7334], ["O", 0.7845, 0.1279, 0.6398], ["Al", 0.443, 0.4777, 0.7695], ["O", 0.8637, 0.8203, 0.8709], ["O", 0.3088, 0.4934, 0.9181], ["Al", 0.7348, 0.1425, 0.9019], ["Al", 0.1272, 0.3001, 0.7976], ["Al", 0.1277, 0.7904, 0.68], ["Al", 0.6988, 0.6661, 0.6527], ["Al", 0.1765, 0.2021, 0.6546], ["O", 0.7338, 0.8331, 0.6378], ["Pr", 0.8548, 0.6754, 0.7386], ["O", 0.717, 0.537, 0.877], ["Al", 0.7268, 0.0126, 0.7889], ["O", 0.0401, 0.3954, 0.7824], ["O", 0.1076, 0.1223, 0.7369], ["O", 0.6142, 0.2838, 0.6372], ["O", 0.6995, 0.6598, 0.8191], ["O", 0.3927, 0.4286, 0.7274], ["O", 0.5064, 0.3939, 0.6818], ["Al", 0.1142, 0.4963, 0.7489], ["Al", 0.8268, 0.9931, 0.9472], ["Al", 0.8378, 0.4589, 0.8808], ["Al", 0.6237, 0.7276, 0.7921], ["Al", 0.8156, 0.8238, 0.8341], ["O", 0.8003, 0.3371, 0.677], ["O", 0.6739, 0.8512, 0.8567], ["O", 0.9855, 0.6384, 0.8698], ["Pr", 0.8266, 0.2138, 0.7203], ["O", 0.3982, 0.9244, 0.7415], ["O", 0.81, 0.7868, 0.9215], ["Al", 0.9503, 0.0033, 0.7578], ["Al", 0.6685, 0.6826, 0.9458], ["O", 0.1962, 0.652, 0.9154], ["Al", 0.2073, 0.0898, 0.7118], ["O", 0.287, 0.6584, 0.9639], ["O", 0.0086, 0.4674, 0.9585], ["O", 0.5348, 0.5186, 0.6371], ["O", 0.59, 0.1031, 0.6952], ["Al", 0.9726, 0.8177, 0.9458], ["Al", 0.2021, 0.3073, 0.7328], ["Al", 0.4994, 0.3571, 0.7174], ["O", 0.644, 0.0674, 0.8703], ["O", 0.0919, 0.3739, 0.7223], ["O", 0.9742, 0.9745, 0.9601], ["O", 0.5151, 0.5346, 0.9617], ["Al", 0.3679, 0.3954, 0.9421], ["O", 0.5809, 0.1469, 0.9199], ["O", 0.3275, 0.1995, 0.6389], ["O", 0.9904, 0.8484, 0.8252], ["Al", 0.0962, 0.968, 0.7981], ["O", 0.9698, 0.6442, 0.6894], ["Al", 0.8763, 0.6969, 0.8935], ["O", 0.5037, 0.9996, 0.6421], ["O", 0.8181, 0.6773, 0.9642], ["O", 0.2949, 0.9085, 0.9165], ["Al", 0.695, 0.8346, 0.7078], ["O", 0.0114, 0.5215, 0.6394], ["Al", 0.8315, 0.0069, 0.6542], ["O", 0.6913, 0.3479, 0.9587], ["O", 0.2515, 0.3691, 0.7691], ["Al", 0.4974, 0.3394, 0.6479], ["Al", 0.3631, 0.8385, 0.6547], ["Al", 0.5269, 0.87, 0.8606], ["O", 0.4349, 0.9326, 0.9599], ["O", 0.7672, 0.3505, 0.8512], ["O", 0.5719, 0.6602, 0.9061], ["O", 0.28, 0.6432, 0.7451], ["O", 0.0124, 0.8814, 0.7663], ["O", 0.44, 0.9021, 0.8328], ["Al", 0.1601, 0.7788, 0.8938], ["Al", 0.4971, 0.0901, 0.727], ["O", 0.8559, 0.5444, 0.9165], ["Al", 0.6582, 0.1735, 0.8406], ["O", 0.0088, 0.0611, 0.6417], ["O", 0.996, 0.5596, 0.7524], ["O", 0.6353, 0.192, 0.7508], ["O", 0.3829, 0.2333, 0.959], ["Al", 0.9607, 0.5014, 0.7894], ["O", 0.2023, 0.8337, 0.6432], ["O", 0.4916, 0.168, 0.84], ["O", 0.2542, 0.967, 0.8053], ["O", 0.7805, 0.4389, 0.7898], ["O", 0.4893, 0.8463, 0.9011], ["O", 0.2127, 0.2304, 0.6908], ["O", 0.3755, 0.6954, 0.6414], ["O", 0.8503, 0.3234, 0.9059], ["O", 0.1186, 0.8053, 0.9642], ["Al", 0.3591, 0.5193, 0.8378], ["O", 0.4528, 0.4569, 0.8582], ["O", 0.7192, 0.1321, 0.8108], ["O", 0.7887, 0.001, 0.6898], ["O", 0.6776, 0.8359, 0.9619], ["O", 0.6671, 0.4317, 0.7315], ["O", 0.5036, 0.3563, 0.7796], ["O", 0.3913, 0.1694, 0.7218], ["Al", 0.4683, 0.9677, 0.9224], ["Pr", 0.6109, 0.4278, 0.827], ["Al", 0.8905, 0.5103, 0.6638], ["Al", 0.2527, 0.7872, 0.9468], ["Al", 0.647, 0.3461, 0.7647], ["Al", 0.7415, 0.8464, 0.891], ["O", 0.8431, 0.0879, 0.7588], ["O", 0.5109, 0.7691, 0.7067], ["Al", 0.3515, 0.9976, 0.8371], ["Al", 0.552, 0.5029, 0.8887], ["O", 0.6731, 0.6852, 0.6881], ["O", 0.442, 0.5831, 0.803], ["Pr", 0.3933, 0.5411, 0.6809], ["O", 0.8147, 0.6121, 0.6411], ["O", 0.5648, 0.8536, 0.7816], ["O", 0.7912, 0.9012, 0.8017], ["O", 0.2048, 0.3614, 0.6411], ["Al", 0.0609, 0.7462, 0.8377], ["Al", 0.3977, 0.6556, 0.8992], ["O", 0.4885, 0.3743, 0.9163], ["Al", 0.373, 0.7822, 0.7213], ["O", 0.0374, 0.8087, 0.9119], ["O", 0.7834, 0.0104, 0.9109], ["Pr", 0.3382, 0.7995, 0.7879]]}, "structure_after_r2scan": {"lattice_angstrom": [[9.567, 5.524, 0.0], [-9.567, 5.524, 0.0], [0.0, 0.0, 46.653]], "sites_fractional": [["Ga", 0.0043, 0.5016, 0.6024], ["Ga", 0.1696, 0.8312, 0.6037], ["Ga", 0.0009, 0.006, 0.6019], ["Ga", 0.1716, 0.3418, 0.6024], ["Ga", 0.3389, 0.6691, 0.6028], ["Ga", 0.3301, 0.1654, 0.5996], ["Ga", 0.5028, 0.5061, 0.5974], ["Ga", 0.6736, 0.835, 0.5995], ["Ga", 0.5037, 0.0022, 0.6023], ["Ga", 0.6649, 0.3298, 0.599], ["Ga", 0.8369, 0.6585, 0.6017], ["Ga", 0.8315, 0.1685, 0.6012], ["N", 0.1722, 0.6689, 0.5879], ["N", 0.3342, 0.9998, 0.5884], ["N", 0.1658, 0.1695, 0.5873], ["N", 0.3359, 0.5052, 0.5869], ["N", 0.5061, 0.8362, 0.588], ["N", 0.4986, 0.3344, 0.5867], ["N", 0.6748, 0.669, 0.5865], ["N", 0.8368, 0.0044, 0.587], ["N", 0.666, 0.1652, 0.5866], ["N", 0.8339, 0.4951, 0.5868], ["N", 0.0022, 0.8349, 0.5905], ["N", 0.0012, 0.3331, 0.5885], ["Ga", 0.1677, 0.667, 0.5464], ["Ga", 0.3334, 0.9993, 0.5463], ["Ga", 0.1661, 0.1674, 0.5458], ["Ga", 0.3326, 0.5009, 0.5454], ["Ga", 0.5002, 0.8335, 0.5462], ["Ga", 0.4997, 0.3331, 0.5451], ["Ga", 0.6686, 0.6675, 0.5451], ["Ga", 0.8342, 0.0011, 0.5456], ["Ga", 0.6664, 0.1657, 0.5453], ["Ga", 0.8339, 0.4995, 0.5455], ["Ga", 0.0008, 0.8338, 0.5469], ["Ga", 0.0001, 0.3335, 0.5464], ["N", 0.0, 0.5, 0.532], ["N", 0.1667, 0.8333, 0.532], ["N", 0.0, 0.0, 0.532], ["N", 0.1667, 0.3333, 0.532], ["N", 0.3333, 0.6667, 0.532], ["N", 0.3333, 0.1667, 0.532], ["N", 0.5, 0.5, 0.532], ["N", 0.6667, 0.8333, 0.532], ["N", 0.5, 0.0, 0.532], ["N", 0.6667, 0.3333, 0.532], ["N", 0.8333, 0.6667, 0.532], ["N", 0.8333, 0.1667, 0.532], ["Ga", 0.0, 0.5, 0.4901], ["Ga", 0.1667, 0.8333, 0.4901], ["Ga", 0.0, 0.0, 0.4901], ["Ga", 0.1667, 0.3333, 0.4901], ["Ga", 0.3333, 0.6667, 0.4901], ["Ga", 0.3333, 0.1667, 0.4901], ["Ga", 0.5, 0.5, 0.4901], ["Ga", 0.6667, 0.8333, 0.4901], ["Ga", 0.5, 0.0, 0.4901], ["Ga", 0.6667, 0.3333, 0.4901], ["Ga", 0.8333, 0.6667, 0.4901], ["Ga", 0.8333, 0.1667, 0.4901], ["N", 0.1667, 0.6667, 0.4763], ["N", 0.3333, 1.0, 0.4763], ["N", 0.1667, 0.1667, 0.4763], ["N", 0.3333, 0.5, 0.4763], ["N", 0.5, 0.8333, 0.4763], ["N", 0.5, 0.3333, 0.4763], ["N", 0.6667, 0.6667, 0.4763], ["N", 0.8333, 1.0, 0.4763], ["N", 0.6667, 0.1667, 0.4763], ["N", 0.8333, 0.5, 0.4763], ["N", 0.0, 0.8333, 0.4763], ["N", 1.0, 0.3333, 0.4763], ["Ga", 0.1667, 0.6667, 0.4344], ["Ga", 0.3333, 1.0, 0.4344], ["Ga", 0.1667, 0.1667, 0.4344], ["Ga", 0.3333, 0.5, 0.4344], ["Ga", 0.5, 0.8333, 0.4344], ["Ga", 0.5, 0.3333, 0.4344], ["Ga", 0.6667, 0.6667, 0.4344], ["Ga", 0.8333, 1.0, 0.4344], ["Ga", 0.6667, 0.1667, 0.4344], ["Ga", 0.8333, 0.5, 0.4344], ["Ga", 0.0, 0.8333, 0.4344], ["Ga", 1.0, 0.3333, 0.4344], ["N", 0.0, 0.5, 0.4207], ["N", 0.1667, 0.8333, 0.4207], ["N", 0.0, 0.0, 0.4207], ["N", 0.1667, 0.3333, 0.4207], ["N", 0.3333, 0.6667, 0.4207], ["N", 0.3333, 0.1667, 0.4207], ["N", 0.5, 0.5, 0.4207], ["N", 0.6667, 0.8333, 0.4207], ["N", 0.5, 0.0, 0.4207], ["N", 0.6667, 0.3333, 0.4207], ["N", 0.8333, 0.6667, 0.4207], ["N", 0.8333, 0.1667, 0.4207], ["Ga", 0.0, 0.5, 0.3787], ["Ga", 0.1667, 0.8333, 0.3787], ["Ga", 0.0, 0.0, 0.3787], ["Ga", 0.1667, 0.3333, 0.3787], ["Ga", 0.3333, 0.6667, 0.3787], ["Ga", 0.3333, 0.1667, 0.3787], ["Ga", 0.5, 0.5, 0.3787], ["Ga", 0.6667, 0.8333, 0.3787], ["Ga", 0.5, 0.0, 0.3787], ["Ga", 0.6667, 0.3333, 0.3787], ["Ga", 0.8333, 0.6667, 0.3787], ["Ga", 0.8333, 0.1667, 0.3787], ["N", 0.1667, 0.6667, 0.365], ["N", 0.3333, 1.0, 0.365], ["N", 0.1667, 0.1667, 0.365], ["N", 0.3333, 0.5, 0.365], ["N", 0.5, 0.8333, 0.365], ["N", 0.5, 0.3333, 0.365], ["N", 0.6667, 0.6667, 0.365], ["N", 0.8333, 1.0, 0.365], ["N", 0.6667, 0.1667, 0.365], ["N", 0.8333, 0.5, 0.365], ["N", 0.0, 0.8333, 0.365], ["N", 1.0, 0.3333, 0.365], ["H", 0.3333, 1.0, 0.3431], ["H", 0.1667, 0.1667, 0.3431], ["H", 0.3333, 0.5, 0.3431], ["H", 0.5, 0.8333, 0.3431], ["H", 0.6667, 0.6667, 0.3431], ["H", 0.6667, 0.1667, 0.3431], ["H", 0.8333, 0.5, 0.3431], ["H", 0.0, 0.8333, 0.3431], ["H", 1.0, 0.3333, 0.3431], ["Ga", 0.0017, 0.4969, 0.9991], ["Ga", 0.1565, 0.8305, 0.0028], ["Ga", 0.9959, 0.9981, 0.0001], ["Ga", 0.166, 0.3325, 0.9995], ["Ga", 0.3282, 0.6639, 0.0017], ["Ga", 0.3368, 0.1721, 0.998], ["Ga", 0.5005, 0.5037, 0.0015], ["Ga", 0.6641, 0.8327, 0.0018], ["Ga", 0.4894, 0.9892, 0.9974], ["Ga", 0.6676, 0.3333, 0.9992], ["Ga", 0.8287, 0.6644, 0.0025], ["Ga", 0.8305, 0.163, 0.9988], ["N", 0.161, 0.6645, 0.015], ["N", 0.3296, 0.0013, 0.0125], ["N", 0.1668, 0.1653, 0.0122], ["N", 0.3316, 0.4989, 0.0146], ["N", 0.496, 0.8308, 0.0139], ["N", 0.5031, 0.3363, 0.0135], ["N", 0.6638, 0.6669, 0.0156], ["N", 0.8316, 0.9991, 0.0146], ["N", 0.659, 0.1606, 0.0117], ["N", 0.8349, 0.4974, 0.0132], ["N", 0.9936, 0.8336, 0.0155], ["N", 0.9984, 0.33, 0.0134], ["Ga", 0.1653, 0.6657, 0.0562], ["Ga", 0.3338, 0.0012, 0.0549], ["Ga", 0.167, 0.1665, 0.0549], ["Ga", 0.333, 0.4998, 0.0559], ["Ga", 0.4995, 0.8335, 0.0557], ["Ga", 0.5007, 0.3337, 0.0554], ["Ga", 0.666, 0.6668, 0.0565], ["Ga", 0.8336, 0.0003, 0.0558], ["Ga", 0.6653, 0.1652, 0.0544], ["Ga", 0.834, 0.4992, 0.0554], ["Ga", 0.9991, 0.8339, 0.0565], ["Ga", 0.9998, 0.3328, 0.0552], ["N", 0.0, 0.5, 0.0694], ["N", 0.1667, 0.8333, 0.0694], ["N", 0.0, 0.0, 0.0694], ["N", 0.1667, 0.3333, 0.0694], ["N", 0.3333, 0.6667, 0.0694], ["N", 0.3333, 0.1667, 0.0694], ["N", 0.5, 0.5, 0.0694], ["N", 0.6667, 0.8333, 0.0694], ["N", 0.5, 0.0, 0.0694], ["N", 0.6667, 0.3333, 0.0694], ["N", 0.8333, 0.6667, 0.0694], ["N", 0.8333, 0.1667, 0.0694], ["Ga", 0.0, 0.5, 0.1113], ["Ga", 0.1667, 0.8333, 0.1113], ["Ga", 0.0, 0.0, 0.1113], ["Ga", 0.1667, 0.3333, 0.1113], ["Ga", 0.3333, 0.6667, 0.1113], ["Ga", 0.3333, 0.1667, 0.1113], ["Ga", 0.5, 0.5, 0.1113], ["Ga", 0.6667, 0.8333, 0.1113], ["Ga", 0.5, 0.0, 0.1113], ["Ga", 0.6667, 0.3333, 0.1113], ["Ga", 0.8333, 0.6667, 0.1113], ["Ga", 0.8333, 0.1667, 0.1113], ["N", 0.1667, 0.6667, 0.1251], ["N", 0.3333, 1.0, 0.1251], ["N", 0.1667, 0.1667, 0.1251], ["N", 0.3333, 0.5, 0.1251], ["N", 0.5, 0.8333, 0.1251], ["N", 0.5, 0.3333, 0.1251], ["N", 0.6667, 0.6667, 0.1251], ["N", 0.8333, 1.0, 0.1251], ["N", 0.6667, 0.1667, 0.1251], ["N", 0.8333, 0.5, 0.1251], ["N", 0.0, 0.8333, 0.1251], ["N", 1.0, 0.3333, 0.1251], ["Ga", 0.1667, 0.6667, 0.167], ["Ga", 0.3333, 1.0, 0.167], ["Ga", 0.1667, 0.1667, 0.167], ["Ga", 0.3333, 0.5, 0.167], ["Ga", 0.5, 0.8333, 0.167], ["Ga", 0.5, 0.3333, 0.167], ["Ga", 0.6667, 0.6667, 0.167], ["Ga", 0.8333, 1.0, 0.167], ["Ga", 0.6667, 0.1667, 0.167], ["Ga", 0.8333, 0.5, 0.167], ["Ga", 0.0, 0.8333, 0.167], ["Ga", 1.0, 0.3333, 0.167], ["N", 0.0, 0.5, 0.1807], ["N", 0.1667, 0.8333, 0.1807], ["N", 0.0, 0.0, 0.1807], ["N", 0.1667, 0.3333, 0.1807], ["N", 0.3333, 0.6667, 0.1807], ["N", 0.3333, 0.1667, 0.1807], ["N", 0.5, 0.5, 0.1807], ["N", 0.6667, 0.8333, 0.1807], ["N", 0.5, 0.0, 0.1807], ["N", 0.6667, 0.3333, 0.1807], ["N", 0.8333, 0.6667, 0.1807], ["N", 0.8333, 0.1667, 0.1807], ["Ga", 0.0, 0.5, 0.2227], ["Ga", 0.1667, 0.8333, 0.2227], ["Ga", 0.0, 0.0, 0.2227], ["Ga", 0.1667, 0.3333, 0.2227], ["Ga", 0.3333, 0.6667, 0.2227], ["Ga", 0.3333, 0.1667, 0.2227], ["Ga", 0.5, 0.5, 0.2227], ["Ga", 0.6667, 0.8333, 0.2227], ["Ga", 0.5, 0.0, 0.2227], ["Ga", 0.6667, 0.3333, 0.2227], ["Ga", 0.8333, 0.6667, 0.2227], ["Ga", 0.8333, 0.1667, 0.2227], ["N", 0.1667, 0.6667, 0.2364], ["N", 0.3333, 1.0, 0.2364], ["N", 0.1667, 0.1667, 0.2364], ["N", 0.3333, 0.5, 0.2364], ["N", 0.5, 0.8333, 0.2364], ["N", 0.5, 0.3333, 0.2364], ["N", 0.6667, 0.6667, 0.2364], ["N", 0.8333, 1.0, 0.2364], ["N", 0.6667, 0.1667, 0.2364], ["N", 0.8333, 0.5, 0.2364], ["N", 0.0, 0.8333, 0.2364], ["N", 1.0, 0.3333, 0.2364], ["H", 0.3333, 1.0, 0.2583], ["H", 0.1667, 0.1667, 0.2583], ["H", 0.3333, 0.5, 0.2583], ["H", 0.5, 0.8333, 0.2583], ["H", 0.6667, 0.6667, 0.2583], ["H", 0.6667, 0.1667, 0.2583], ["H", 0.8333, 0.5, 0.2583], ["H", 0.0, 0.8333, 0.2583], ["H", 1.0, 0.3333, 0.2583], ["O", 0.3777, 0.6558, 0.8614], ["O", 0.8264, 0.1345, 0.9607], ["O", 0.6003, 0.6193, 0.7615], ["O", 0.2011, 0.3635, 0.9607], ["O", 0.2746, 0.7784, 0.6893], ["O", 0.1294, 0.936, 0.6921], ["O", 0.1841, 0.3729, 0.8298], ["Al", 0.6545, 0.1701, 0.6611], ["Al", 0.5266, 0.2614, 0.937], ["O", 0.0556, 0.1063, 0.7938], ["Al", 0.1754, 0.5034, 0.9415], ["O", 0.1998, 0.857, 0.8593], ["Al", 0.8479, 0.4137, 0.9377], ["O", 0.0632, 0.6371, 0.8101], ["O", 0.8118, 0.8568, 0.7322], ["O", 0.7797, 0.1261, 0.6398], ["Al", 0.4287, 0.47, 0.7701], ["O", 0.8532, 0.8112, 0.8707], ["O", 0.3027, 0.4908, 0.9182], ["Al", 0.7271, 0.1378, 0.901], ["Al", 0.1133, 0.2913, 0.7979], ["Al", 0.1186, 0.7871, 0.6794], ["Al", 0.6938, 0.6646, 0.6526], ["Al", 0.1719, 0.2007, 0.6549], ["O", 0.7311, 0.8325, 0.6378], ["Pr", 0.8338, 0.6614, 0.7398], ["O", 0.7068, 0.529, 0.8764], ["Al", 0.7147, 0.0023, 0.7887], ["O", 0.0246, 0.3857, 0.7832], ["O", 0.096, 0.1141, 0.7366], ["O", 0.6089, 0.2808, 0.6374], ["O", 0.685, 0.6505, 0.8196], ["O", 0.3793, 0.4226, 0.7276], ["O", 0.4977, 0.3895, 0.6822], ["Al", 0.0978, 0.4857, 0.7496], ["Al", 0.8213, 0.9867, 0.9464], ["Al", 0.8274, 0.4515, 0.8802], ["Al", 0.6103, 0.7181, 0.7924], ["Al", 0.8035, 0.8147, 0.8339], ["O", 0.7932, 0.3325, 0.6774], ["O", 0.6648, 0.8458, 0.8567], ["O", 0.9755, 0.6307, 0.8694], ["Pr", 0.8133, 0.2092, 0.7213], ["O", 0.3838, 0.9177, 0.7415], ["O", 0.8053, 0.7895, 0.9218], ["Al", 0.9378, 0.9932, 0.7568], ["Al", 0.662, 0.6789, 0.9453], ["O", 0.1806, 0.6439, 0.9158], ["Al", 0.1959, 0.0845, 0.7111], ["O", 0.2796, 0.6533, 0.9637], ["O", 0.0003, 0.4622, 0.9586], ["O", 0.531, 0.5154, 0.6372], ["O", 0.5787, 0.0984, 0.6953], ["Al", 0.9656, 0.8137, 0.9453], ["Al", 0.1878, 0.2999, 0.7328], ["Al", 0.4849, 0.3497, 0.7178], ["O", 0.633, 0.061, 0.87], ["O", 0.0741, 0.3631, 0.723], ["O", 0.9699, 0.9708, 0.9601], ["O", 0.51, 0.5312, 0.9616], ["Al", 0.3617, 0.392, 0.9419], ["O", 0.5728, 0.1411, 0.9198], ["O", 0.3231, 0.1982, 0.639], ["O", 0.9784, 0.8401, 0.8249], ["Al", 0.083, 0.9595, 0.7978], ["O", 0.9609, 0.6419, 0.6899], ["Al", 0.8676, 0.6896, 0.893], ["O", 0.4988, 0.9964, 0.6423], ["O", 0.812, 0.6738, 0.964], ["O", 0.2866, 0.9011, 0.9161], ["Al", 0.6824, 0.8295, 0.7078], ["O", 0.0057, 0.5171, 0.64], ["Al", 0.8262, 0.0059, 0.6547], ["O", 0.6849, 0.3424, 0.9586], ["O", 0.2366, 0.3629, 0.769], ["Al", 0.4928, 0.3366, 0.6485], ["Al", 0.3584, 0.8352, 0.6554], ["Al", 0.5176, 0.8639, 0.8603], ["O", 0.4266, 0.9278, 0.9599], ["O", 0.7545, 0.3428, 0.8507], ["O", 0.5668, 0.6536, 0.9062], ["O", 0.2608, 0.6365, 0.7457], ["O", 0.9991, 0.8721, 0.7661], ["O", 0.4269, 0.8931, 0.833], ["Al", 0.15, 0.771, 0.8935], ["Al", 0.4842, 0.0833, 0.7269], ["O", 0.8439, 0.538, 0.9161], ["Al", 0.6464, 0.1656, 0.84], ["O", 0.0037, 0.0613, 0.6417], ["O", 0.9722, 0.5401, 0.7521], ["O", 0.6213, 0.184, 0.751], ["O", 0.3785, 0.2289, 0.9593], ["Al", 0.944, 0.4905, 0.7896], ["O", 0.1979, 0.8283, 0.6428], ["O", 0.48, 0.1599, 0.8397], ["O", 0.2415, 0.9571, 0.8052], ["O", 0.7639, 0.4306, 0.7902], ["O", 0.4808, 0.8389, 0.9013], ["O", 0.2036, 0.2292, 0.691], ["O", 0.3728, 0.6935, 0.6419], ["O", 0.8416, 0.3182, 0.9054], ["O", 0.1112, 0.8006, 0.9642], ["Al", 0.3466, 0.5104, 0.8378], ["O", 0.4409, 0.4481, 0.8582], ["O", 0.7054, 0.122, 0.8103], ["O", 0.7759, 0.9967, 0.6898], ["O", 0.6718, 0.832, 0.962], ["O", 0.6511, 0.4223, 0.7321], ["O", 0.4876, 0.347, 0.7803], ["O", 0.3784, 0.1625, 0.7216], ["Al", 0.4599, 0.9617, 0.9222], ["Pr", 0.5986, 0.4176, 0.8273], ["Al", 0.8856, 0.5057, 0.6647], ["Al", 0.2431, 0.7803, 0.9462], ["Al", 0.6302, 0.3363, 0.7653], ["Al", 0.7358, 0.8435, 0.8906], ["O", 0.8298, 0.0765, 0.7584], ["O", 0.4974, 0.7623, 0.7076], ["Al", 0.3397, 0.9897, 0.837], ["Al", 0.5431, 0.4956, 0.8882], ["O", 0.6564, 0.6795, 0.6874], ["O", 0.428, 0.5735, 0.803], ["Pr", 0.3915, 0.5379, 0.681], ["O", 0.811, 0.6119, 0.6412], ["O", 0.5523, 0.8441, 0.7814], ["O", 0.7782, 0.8916, 0.8017], ["O", 0.203, 0.3606, 0.6411], ["Al", 0.0505, 0.7392, 0.8372], ["Al", 0.3949, 0.6499, 0.8988], ["O", 0.4799, 0.3685, 0.9162], ["Al", 0.3578, 0.7739, 0.7218], ["O", 0.0279, 0.8013, 0.9116], ["O", 0.7759, 0.007, 0.9104], ["Pr", 0.3267, 0.7953, 0.7878]]}, "definitions": "The barrier for holes is the channel's valence edge less the insulator's, and that for electrons is the insulator's conduction edge less the channel's. By our own rule, the glass's valence edge passes over one filled level for every 20 anions, which in oxides usually puts it 0.2 to 0.7 eV under the highest, and with nitrogen can put it further. Its conduction edge passes over up to as many empty levels that are spread over fewer than ten atoms.", "run_times": ["r²SCAN and HSE06 on the channel's crystal in our DFT code (4 atoms): 11 s on 16 vCPUs (Intel Xeon).", "melt, quench and vibrations of the glass with PET-MAD, 6 runs (120 atoms): 2,309 to 3,077 s each on 4 vCPUs (AMD EPYC).", "r²SCAN relaxation of the glass in our DFT code, 6 runs (120 atoms): 86 to 641 s each on 16 vCPUs (AMD EPYC, Intel Xeon).", "levels of the glass in our DFT code, once with HSE06 and twice with dielectric-dependent PBE0, 6 runs (120 atoms): 146 to 392 s each on 16 vCPUs (AMD EPYC, Intel Xeon).", "melt and quench of the insulator on the channel with PET-MAD, 10 runs (302 atoms): 837 to 2,326 s each on 16 vCPUs (AMD EPYC, Intel Xeon).", "r²SCAN relaxation of the stack in our DFT code, 10 runs (392 atoms): 402 to 1,560 s each on 16 vCPUs (AMD EPYC, Intel Xeon)."]}